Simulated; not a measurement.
{"formula": "C10H16N2O4", "space_group": "P2_1", "property": "refractive index and optical absorption", "method": {"name": "r²SCAN+rVV10 by independent particles, moved to HSE06's gap, without excitons, local fields, phonons or spin–orbit coupling", "program": "dft", "known_error": "In our tests on three crystals of molecules or rare-gas atoms the refractive index was 6 to 9% too high, partly because their relaxed cells are denser than the measured ones."}, "notes": ["Local fields, which are strong in a molecule or a molecular ion, would lower the index most along its bonds, and can halve the birefringence, though they hardly changed a carbonate's.", "The nitrate ion also absorbs light near 4.1 eV, by an excitation within the ion, which a band gap leaves out (in water at 303 nm: Holliman et al., 2017, Sci. Rep. 7, 11105).", "The onsets rest on HSE06's gap, which is too narrow in such crystals, and leave out excitons, which lower a real edge and so take back much of that error, or reverse it. In our two tests, that gap lay 0.3 and 0.4 eV above the measured edge of absorption.", "The remaining notes are on the crystal's structure and ground state.", "In a crystal of molecules, the gap in r²SCAN+rVV10 was typically 35 to 45% narrower than by G₀W₀ in our tests."], "caution": "Some of these results are doubtful; see the notes after them.", "values": {"refractive_index_at_long_wavelengths": 1.65, "electronic_permittivity": 2.71, "refractive_index_at_589_nm": 1.67, "refractive_index_at_589_nm_by_polarisation": {"along b": 1.62, "at 18° from c": 1.67, "at 24° from a": 1.73}, "birefringence_at_long_wavelengths": 0.097, "birefringence_at_589_nm": 0.108, "abbe_number": 33, "onset_of_direct_absorption_at_1_per_μm_eV": 5.52, "onset_above_band_gap_eV": 0.84, "onset_of_direct_absorption_at_10_per_μm_eV": 5.63, "direct_absorption_at_589_nm_per_μm": 0, "efficiency_of_an_ideal_solar_cell_0.5_μm_thick_by_direct_absorption_percent": 0.0}, "structure": {"cell": {"a": 5.451, "b": 6.715, "c": 15.384, "beta": 96.41}, "sites": [["C", "2a", 0.0246, 0, 0.4413], ["C", "2a", 0.0412, 0.3001, 0.1604], ["C", "2a", 0.0578, 0.3841, 0.0788], ["C", "2a", 0.0671, 0.4153, 0.7189], ["C", "2a", 0.1386, 0.8685, 0.9868], ["C", "2a", 0.1723, 0.7003, 0.8223], ["C", "2a", 0.1945, 0.256, 0.7774], ["C", "2a", 0.1885, 0.62, 0.7313], ["C", "2a", 0.3504, 0.7661, 0.9704], ["C", "2a", 0.3669, 0.682, 0.8885], ["H", "2a", 0.03, 0.721, 0.3828], ["H", "2a", 0.0596, 0.9266, 0.5043], ["H", "2a", 0.1143, 0.6153, 0.5552], ["H", "2a", 0.0857, 0.7242, 0.6862], ["H", "2a", 0.12, 0.1092, 0.7598], ["H", "2a", 0.1284, 0.9288, 0.2717], ["H", "2a", 0.1663, 0.2842, 0.8454], ["H", "2a", 0.1255, 0.9371, 0.0499], ["H", "2a", 0.193, 0.3158, 0.2119], ["H", "2a", 0.1959, 0.0629, 0.4234], ["H", "2a", 0.2228, 0.4641, 0.0666], ["H", "2a", 0.2511, 0.3152, 0.6145], ["H", "2a", 0.3928, 0.255, 0.7721], ["H", "2a", 0.4668, 0.7262, 0.6802], ["H", "2a", 0.5047, 0.7519, 0.0211], ["H", "2a", 0.4663, 0.1061, 0.125], ["O", "2a", 0.2168, 0.4898, 0.3726], ["O", "2a", 0.3858, 0.9574, 0.6259], ["O", "2a", 0.434, 0.6015, 0.7097], ["O", "2a", 0.4614, 0.7277, 0.4235], ["N", "2a", 0.0718, 0.3515, 0.6253], ["N", "2a", 0.431, 0.5573, 0.3903]], "relaxed_in": "r²SCAN+rVV10", "starting_structure": "a measured one from the Crystallography Open Database"}, "ground_state": {"method": "r²SCAN+rVV10", "program": "dft", "energy_above_hull_meV_per_atom": 271, "magnetic_order": "none"}, "notes_on_the_results": {"notes": ["Every transition is moved up by 0.93 eV, which makes the least direct gap 4.77 eV, as in HSE06. The band gap in HSE06 is 4.68 eV, and without phonons nothing is absorbed between the two.", "The transition across r²SCAN+rVV10's least direct gap, at Γ, is forbidden or nearly so: its Kane energy 2|p|²/m is under 0.01 eV. The first transition at that point whose mean Kane energy is 1 eV or more lies 0.78 eV higher.", "Direct absorption that is under 1 per μm, but can still matter in a thick piece, begins at the least direct gap of 4.77 eV.", "Some polarisation reaches 1 per μm at 4.99 eV, but from 5.34 to 5.50 eV none does, and only at 5.60 eV do they all. The first polarisation lies at 28° from c and the last at 35° from c, 7° apart. In between, the strongest absorption falls back to 0.41 per μm, at 5.49 eV.", "Up to 12 eV, the mean ε₂, smoothed by 0.1 eV, has peaks of 4.6 at 6.1 eV and 4.8 at 6.6 eV.", "A weaker band lies below the main absorption, and the onset at 1 per μm may be either's.", "The remaining notes are on the crystal's structure and ground state.", "Its volume ends 5% smaller than in the measured structure from which it began. The calculation leaves out thermal and zero-point expansion."]}, "run_times": {"this_property": ["HSE06 single point with band energies (64 atoms, 18 k-points, bands at 6 k-points): 55 s on 32 vCPUs (Intel Xeon).", "r²SCAN+rVV10 single point with independent-particle optics (64 atoms, 40 k-points, 20-point k-mesh for the optics, 234 bands, k·p interpolation between the k-points): 64 s on 16 vCPUs (Intel Xeon).", "r²SCAN+rVV10 single point with independent-particle optics (64 atoms, 40 k-points, 1 k-point for the optics, 93 empty bands): 38 s on 16 vCPUs (Intel Xeon).", "Together these used 57 vCPU-minutes."]}}